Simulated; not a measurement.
{"molecule": "Hf(NMe2)2(OEt)", "what": "How bis(dimethylamido)(ethoxo)hafnium ionises, takes up an electron and breaks into ions, in the gas", "formula": "C6H17HfN2O", "ligands": {"NMe2": "dimethylamido", "OEt": "ethoxo"}, "about": "Each species is calculated as one molecule in vacuum, in its lowest form found. Molecules are chosen to fill series, and some have never been made.", "series": ["The ions of Hf(NMe2)2X, in the gas", "The ions of Hf(NMe2)ₙ(OEt), in the gas", "The ions of Hf(NMe2)₃₋ₙ(OEt)ₙ, in the gas", "Ions by the loss of NMe2 from Hf(NMe2)2X, in the gas", "Ions by the loss of NMe2 from Hf(NMe2)ₙ(OEt), in the gas", "Ions by the loss of X from Hf(NMe2)2X, in the gas", "Ions by the loss of OEt from Hf(NMe2)ₙ(OEt), in the gas"], "method": {"program": "PySCF 2.15.1, with density fitting. Our own code converges most of its orbitals, by direct minimisation, moves the atoms, and does some of its sums in a faster order.", "structures": "Relaxed in ωB97X-D3(BJ) and def2-TZVP (def2-SVP on C and H past 12 atoms), with core potentials beyond Kr, and with diffuse s and p functions for an anion. Differences of its forces gave the harmonic vibrations. Hirshfeld's charges and spins rest on spherical, spin-restricted Hartree–Fock atoms in their ground configurations, with fractional fillings.", "search": "A neutral's shapes, conformers and spins were searched with the learned potential OrbMol-v2, and then with DFT. Each ion was relaxed in its likely spins, first in def2-SVP, from the neutral's structure, from forms that the potential proposed and, with up to 8 atoms, from stretched and bent ones. NMe2⁺ also started with a hydrogen moved on to the radical's N, O or S. An ion is given in the lowest form that any start reached, even if its bonds changed. Other isomers weren't searched for, and may lie lower.", "energies": "Differences of single points on those structures, with all electrons and scalar relativity (X2C), in x2c-TZVPPall with diffuse s, p and d functions (on H, x2c-TZVPall with a diffuse s). Each electronic state is the lowest found in ωB97X-D3(BJ), and the other methods start from it. Open shells are unrestricted, and so is a singlet where that was found to lower it. The main method is ωB97M-V, whose VV10 term is added after convergence, and B2GP-PLYP is a double hybrid. Each species has the spin that is lowest in ωB97M-V, unless all three other functionals put another lower. PBE0, and r²SCAN more so, tend to spread a hole or an extra electron too widely, which makes such ions too stable. An anion counts only if it holds its electron, in ωB97M-V and at its own structure, since the energy of one that doesn't depends on the basis.", "shared_terms": "Every method's value includes the same spin–orbit shift, from two-component X2C with Boettger's screening, in a split-valence basis, with 30% exact and 70% non-collinear Slater exchange, whose spin part is scaled where a transition metal's spin would otherwise change. In tests that scaling itself lowered a state by up to 0.14 eV (2% of an ionisation energy), and which states had it isn't recorded. The shift can also miss much of a degenerate level's lowering, which matters most in small radicals of heavy metals. Adiabatic values and thresholds are for 0 K, with the same unscaled zero-point energies. Vertical ones have none. An affinity is positive where the anion lies below the neutral.", "neutrals_whose_search_was_refined_in_PBE0-D3(BJ)_in_dft": ["Hf(NMe2)2(OEt)", "NMe2", "Hf(NMe2)2", "OEt"]}, "checks_against_measurements": ["On 24 measured vertical ionisation energies of transition metals' compounds (d⁰ and d¹⁰ halides and oxides, metallocenes and two carbonyls), ωB97M-V is off by a mean of 0.22 eV (2.3%), which passes the limit of 5% that was set beforehand, as do its trends. It had no case like this one, so this counts as unchecked.", "On 23 measured adiabatic ionisation energies of transition metals' compounds (small oxides, carbonyls, Cp compounds and three monofluorides), ωB97M-V is off by a mean of 0.22 eV (2.9%), which passes the limit of 5% that was set beforehand, as do its trends. It had no case like this one, so this counts as unchecked.", "On 36 measured adiabatic electron affinities of transition metals' compounds (mostly oxides and carbonyls, with only two halides), ωB97M-V is off by a mean of 0.20 eV (9.8%), which passes the limit of 12% that was set beforehand, as do its trends. It had no case like this one, so this counts as unchecked.", "On 14 measured vertical detachment energies (two thirds of them of metal halides' closed-shell anions), ωB97M-V is off by a mean of 0.13 eV (2.7%), but that is too few to judge. It gave no value for 1 more. Its mean signed error is -2.0%, and its largest is 0.22 eV. Its differences between related molecules are 17% off, and 5 of the 5 that are clearly not zero have the right sign. The other methods' mean errors are PBE0-D3(BJ) 11.1% on 14, r²SCAN-D4 15.0% on 14, B2GP-PLYP-D3(BJ) 5.4% on 14, CCSD(T) 1.2% on 14.", "On 16 measured thresholds of dissociative ionisation (of halomethanes, three hydrides and three carbonyls), ωB97M-V is off by a mean of 0.25 eV (2.1%), which passes the limit of 3% that was set beforehand, as do its trends. It had no case like this one, so this counts as unchecked.", "Vertical affinities and the other thresholds have no check of their own."], "check_of_the_search": "120 of these molecules, of up to 25 atoms, were drawn at random and calculated again from other starts, with twice the search. Of 63 main-group ones, 59 kept their ionisation energies and adiabatic affinity within 0.05 eV (about 0.5% of an ionisation energy), and in 1 a value changed by over 0.2 eV or only one search found the ion. Of 57 with a transition metal, 54 kept their ionisation energies and adiabatic affinity within 0.05 eV (about 0.5% of an ionisation energy), and in none a value changed by over 0.2 eV or only one search found the ion.", "check_in_a_second_code": "Psi4 1.11 repeated ωB97M-V's single points for 56 small molecules drawn at random, from its own first guess and with no search for the electronic state. Of 99 adiabatic ionisation energies and affinities, 88 agree within 0.02 eV (about 0.2% of an ionisation energy, or 1% of an affinity), and 9 differ by over 0.1 eV. In 8 of those Psi4's total energies are the higher, as they would be if it stopped in a higher state. The median difference is 0.3 meV. ", "doubts": ["Some of these results are doubtful; see the notes after them."], "ionisation": {"vertical_ionisation_energy": {"eV": {"ωB97M-V": 5.66, "PBE0-D3(BJ)": 5.68, "r²SCAN-D4": 5.75, "B2GP-PLYP-D3(BJ)": 5.59}, "agreement": "They agree on its sign, and span 0.16 eV (3% of ωB97M-V's).", "of_which_eV": {"spin–orbit": 0.0}}, "adiabatic_ionisation_energy": {"eV": {"ωB97M-V": 5.4, "PBE0-D3(BJ)": 5.42, "r²SCAN-D4": 5.43, "B2GP-PLYP-D3(BJ)": 5.34}, "agreement": "They agree on its sign, and span 0.09 eV (2% of ωB97M-V's).", "of_which_eV": {"zero-point": 0.06, "spin–orbit": -0.05}}, "the_ion's_relaxation_from_the_neutral's_structure_in_ωB97M-V_eV": -0.27, "the_orbital_that_is_emptied_in_ωB97M-V": {"percent_on": {"Hf 5d": 58, "Hf 6s": 36}, "rms_radius_Å": 1.8, "without_that_electron_it_is_a": "singlet"}}, "attachment": {"vertical_electron_affinity": {"eV": {"ωB97M-V": 0.09, "PBE0-D3(BJ)": 0.07, "r²SCAN-D4": 0.06, "B2GP-PLYP-D3(BJ)": 0.19}, "agreement": "They agree on its sign, and span 0.13 eV (144% of ωB97M-V's).", "of_which_eV": {"spin–orbit": 0.0}}, "adiabatic_electron_affinity": {"eV": {"ωB97M-V": 0.2, "PBE0-D3(BJ)": 0.12, "r²SCAN-D4": 0.09, "B2GP-PLYP-D3(BJ)": 0.24}, "agreement": "They agree on its sign, and span 0.15 eV (75% of ωB97M-V's).", "of_which_eV": {"zero-point": 0.07, "spin–orbit": -0.01}}, "anion's_vertical_detachment_energy": {"eV": {"ωB97M-V": 0.35, "PBE0-D3(BJ)": 0.29, "r²SCAN-D4": 0.25, "B2GP-PLYP-D3(BJ)": 0.4}, "agreement": "They agree on its sign, and span 0.15 eV (43% of ωB97M-V's).", "of_which_eV": {"spin–orbit": 0.0}}, "the_ion's_relaxation_from_the_neutral's_structure_in_ωB97M-V_eV": -0.05, "the_extra_electron's_orbital_in_the_relaxed_anion_in_ωB97M-V": {"percent_on": {"Hf 5d": 44, "Hf 6s": 42, "beyond the free atoms' filled and partly filled shells": 8}, "rms_radius_Å": 2.4, "without_that_electron_it_is_a": "doublet"}}, "breaking": {"a_threshold_is": "The least energy that an electron has to bring, for two parts at rest in their lowest forms. An ion can appear later than that, since no barrier or rate of breaking is calculated, and attachment happens only at the molecule's resonances, which aren't calculated either. A negative threshold means that the step gives out energy. To break a bond into neutrals or an ion pair, an electron usually has to excite the molecule first, which can take several eV more than the energy given. Only the breaks that are listed were calculated, and another, such as one within a ligand or the loss of H2 or HX, may need less.", "breaks": [{"parts": [{"species": "Hf(NMe2)(OEt)", "name": "(dimethylamido)(ethoxo)hafnium", "spins": {"Hf(NMe2)(OEt)": "singlet", "Hf(NMe2)(OEt)⁺": "doublet", "Hf(NMe2)(OEt)⁻": "doublet"}, "in_ωB97M-V_eV": {"adiabatic ionisation energy": 5.97, "adiabatic electron affinity": 0.01}}, {"species": "NMe2", "name": "dimethylaminyl radical", "spins": {"NMe2": "doublet", "NMe2⁺": "singlet", "NMe2⁻": "singlet"}, "in_ωB97M-V_eV": {"adiabatic ionisation energy, to NMe2⁺ (rearranged)": 5.76, "adiabatic electron affinity": 0.47}, "notes": ["NMe2⁺ has 1 stretched or broken C–H bond (1.97 Å) and 1 new N–H contact at a bonding distance (1.02 Å).", "In the search's def2-SVP, the lowest form with the neutral's bonds is a triplet 3.2 eV higher, which may not be a minimum."]}], "thresholds": [{"bond dissociation energy at 0 K": "Hf(NMe2)2(OEt) → Hf(NMe2)(OEt) + NMe2", "eV": {"ωB97M-V": 3.63, "PBE0-D3(BJ)": 3.75, "r²SCAN-D4": 3.96, "B2GP-PLYP-D3(BJ)": 3.75}, "agreement": "They agree on its sign, and span 0.33 eV (9% of ωB97M-V's).", "of_which_eV": {"zero-point": -0.09, "spin–orbit": 0.03}}, {"dissociative ionisation": "e⁻ + Hf(NMe2)2(OEt) → Hf(NMe2)(OEt)⁺ + NMe2 + 2 e⁻", "eV": {"ωB97M-V": 9.6, "PBE0-D3(BJ)": 9.44, "r²SCAN-D4": 9.42, "B2GP-PLYP-D3(BJ)": 9.55}, "agreement": "They agree on its sign, and span 0.18 eV (2% of ωB97M-V's).", "of_which_eV": {"zero-point": -0.06, "spin–orbit": 0.01}, "dissociation_energy_of_Hf(NMe2)2(OEt)⁺_into_these_in_ωB97M-V_eV": 4.2}, {"dissociative ionisation": "e⁻ + Hf(NMe2)2(OEt) → Hf(NMe2)(OEt) + NMe2⁺ (rearranged) + 2 e⁻", "eV": {"ωB97M-V": 9.38, "PBE0-D3(BJ)": 9.64, "r²SCAN-D4": 9.95, "B2GP-PLYP-D3(BJ)": 9.48}, "agreement": "They agree on its sign, and span 0.57 eV (6% of ωB97M-V's).", "of_which_eV": {"zero-point": 0.06, "spin–orbit": 0.03}, "dissociation_energy_of_Hf(NMe2)2(OEt)⁺_into_these_in_ωB97M-V_eV": 3.98}, {"dissociative attachment": "e⁻ + Hf(NMe2)2(OEt) → Hf(NMe2)(OEt)⁻ + NMe2", "eV": {"ωB97M-V": 3.61, "PBE0-D3(BJ)": 3.57, "r²SCAN-D4": 3.6, "B2GP-PLYP-D3(BJ)": 3.74}, "agreement": "They agree on its sign, and span 0.17 eV (5% of ωB97M-V's).", "of_which_eV": {"zero-point": -0.16, "spin–orbit": -0.05}, "dissociation_energy_of_Hf(NMe2)2(OEt)⁻_into_these_in_ωB97M-V_eV": 3.81}, {"dissociative attachment": "e⁻ + Hf(NMe2)2(OEt) → Hf(NMe2)(OEt) + NMe2⁻", "eV": {"ωB97M-V": 3.16, "PBE0-D3(BJ)": 3.35, "r²SCAN-D4": 3.56, "B2GP-PLYP-D3(BJ)": 3.29}, "agreement": "They agree on its sign, and span 0.40 eV (13% of ωB97M-V's).", "of_which_eV": {"zero-point": -0.17, "spin–orbit": 0.03}, "dissociation_energy_of_Hf(NMe2)2(OEt)⁻_into_these_in_ωB97M-V_eV": 3.36}, {"ion pair": "e⁻ + Hf(NMe2)2(OEt) → Hf(NMe2)(OEt)⁺ + NMe2⁻ + e⁻", "eV": {"ωB97M-V": 9.13, "PBE0-D3(BJ)": 9.04, "r²SCAN-D4": 9.02, "B2GP-PLYP-D3(BJ)": 9.09}, "agreement": "They agree on its sign, and span 0.11 eV (1% of ωB97M-V's).", "of_which_eV": {"zero-point": -0.13, "spin–orbit": 0.01}}]}, {"parts": [{"species": "Hf(NMe2)2", "name": "bis(dimethylamido)hafnium", "spins": {"Hf(NMe2)2": "singlet", "Hf(NMe2)2⁺": "doublet", "Hf(NMe2)2⁻": "doublet"}, "in_ωB97M-V_eV": {"adiabatic ionisation energy": 5.87, "adiabatic electron affinity": -0.09}}, {"species": "OEt", "name": "ethoxyl radical", "spins": {"OEt": "doublet", "OEt⁺": "singlet", "OEt⁻": "singlet"}, "in_ωB97M-V_eV": {"adiabatic ionisation energy, to OEt⁺ (rearranged)": 6.28, "adiabatic electron affinity": 1.55}, "notes": ["OEt⁺ has 1 stretched or broken C–H bond (1.89 Å) and 1 new O–H contact at a bonding distance (0.98 Å).", "In the search's def2-SVP, the lowest form with the neutral's bonds is a triplet 3.9 eV higher, which may not be a minimum."]}], "thresholds": [{"bond dissociation energy at 0 K": "Hf(NMe2)2(OEt) → Hf(NMe2)2 + OEt", "eV": {"ωB97M-V": 4.82, "PBE0-D3(BJ)": 4.88, "r²SCAN-D4": 5.12, "B2GP-PLYP-D3(BJ)": 5.0}, "agreement": "They agree on its sign, and span 0.30 eV (6% of ωB97M-V's).", "of_which_eV": {"zero-point": -0.15, "spin–orbit": 0.02}}, {"dissociative ionisation": "e⁻ + Hf(NMe2)2(OEt) → Hf(NMe2)2⁺ + OEt + 2 e⁻", "eV": {"ωB97M-V": 10.69, "PBE0-D3(BJ)": 10.5, "r²SCAN-D4": 10.56, "B2GP-PLYP-D3(BJ)": 10.72}, "agreement": "They agree on its sign, and span 0.22 eV (2% of ωB97M-V's).", "of_which_eV": {"zero-point": -0.13, "spin–orbit": 0.01}, "dissociation_energy_of_Hf(NMe2)2(OEt)⁺_into_these_in_ωB97M-V_eV": 5.29}, {"dissociative ionisation": "e⁻ + Hf(NMe2)2(OEt) → Hf(NMe2)2 + OEt⁺ (rearranged) + 2 e⁻", "eV": {"ωB97M-V": 11.1, "PBE0-D3(BJ)": 11.29, "r²SCAN-D4": 11.56, "B2GP-PLYP-D3(BJ)": 11.29}, "agreement": "They agree on its sign, and span 0.46 eV (4% of ωB97M-V's).", "of_which_eV": {"zero-point": -0.04, "spin–orbit": 0.03}, "dissociation_energy_of_Hf(NMe2)2(OEt)⁺_into_these_in_ωB97M-V_eV": 5.69}, {"dissociative attachment": "e⁻ + Hf(NMe2)2(OEt) → Hf(NMe2)2⁻ + OEt", "eV": {"ωB97M-V": 4.91, "PBE0-D3(BJ)": 4.8, "r²SCAN-D4": 4.87, "B2GP-PLYP-D3(BJ)": 5.06}, "agreement": "They agree on its sign, and span 0.26 eV (5% of ωB97M-V's).", "of_which_eV": {"zero-point": -0.21, "spin–orbit": -0.03}, "dissociation_energy_of_Hf(NMe2)2(OEt)⁻_into_these_in_ωB97M-V_eV": 5.1}, {"dissociative attachment": "e⁻ + Hf(NMe2)2(OEt) → Hf(NMe2)2 + OEt⁻", "eV": {"ωB97M-V": 3.27, "PBE0-D3(BJ)": 3.42, "r²SCAN-D4": 3.62, "B2GP-PLYP-D3(BJ)": 3.39}, "agreement": "They agree on its sign, and span 0.35 eV (11% of ωB97M-V's).", "of_which_eV": {"zero-point": -0.15, "spin–orbit": 0.03}, "dissociation_energy_of_Hf(NMe2)2(OEt)⁻_into_these_in_ωB97M-V_eV": 3.47}, {"ion pair": "e⁻ + Hf(NMe2)2(OEt) → Hf(NMe2)2⁺ + OEt⁻ + e⁻", "eV": {"ωB97M-V": 9.14, "PBE0-D3(BJ)": 9.04, "r²SCAN-D4": 9.07, "B2GP-PLYP-D3(BJ)": 9.11}, "agreement": "They agree on its sign, and span 0.10 eV (1% of ωB97M-V's).", "of_which_eV": {"zero-point": -0.12, "spin–orbit": 0.01}}]}], "notes": ["In ωB97M-V the lowest dissociative ionisation here is e⁻ + Hf(NMe2)2(OEt) → Hf(NMe2)(OEt) + NMe2⁺ (rearranged) + 2 e⁻, at 9.38 eV. Another is lower in PBE0-D3(BJ) and r²SCAN-D4.", "Of the thresholds given, the lowest whose ion keeps its own bonds is e⁻ + Hf(NMe2)2(OEt) → Hf(NMe2)(OEt)⁺ + NMe2 + 2 e⁻, at 9.60 eV.", "In ωB97M-V the lowest dissociative attachment here is e⁻ + Hf(NMe2)2(OEt) → Hf(NMe2)(OEt) + NMe2⁻, at 3.16 eV. It's the lowest in the other methods too."]}, "structures": [{"species": "Hf(NMe2)2(OEt)", "spin": "doublet", "⟨S²⟩_in_ωB97M-V": 0.75, "in_ωB97X-D3(BJ)": {"parts": [{"part": "Hf", "count": 1, "Hirshfeld_charge_e": 0.56, "Hirshfeld_spin": 0.93}, {"part": "NMe2", "count": 2, "distances_Å": {"Hf–N": 2.045}, "Hirshfeld_charge_e": -0.17, "Hirshfeld_spin": 0.02}, {"part": "OEt", "count": 1, "distances_Å": {"Hf–O": 1.934}, "Hirshfeld_charge_e": -0.22, "Hirshfeld_spin": 0.02}], "angles_degrees": {"N–Hf–N": [122], "N–Hf–O": [117, 121]}, "zero_point_energy_eV": 6.356, "atoms_Å": "Hf 0.000 0.000 0.000; C 0.078 1.858 -2.584; N 0.231 1.670 -1.157; C 0.599 2.901 -0.478; H -0.210 0.916 -3.076; H 1.018 2.207 -3.056; H -0.707 2.605 -2.817; H -0.166 3.691 -0.611; H 0.708 2.731 0.608; H 1.563 3.304 -0.845; C -0.561 -2.132 -2.212; N -0.471 -1.815 -0.801; C -0.758 -2.961 0.043; H -0.325 -1.249 -2.829; H 0.151 -2.931 -2.500; H -1.576 -2.473 -2.495; H -0.678 -2.687 1.108; H -0.052 -3.795 -0.141; H -1.782 -3.349 -0.125; C 0.556 1.870 3.518; C 0.199 0.408 3.291; O 0.089 0.101 1.929; H 1.521 2.112 3.045; H -0.216 2.529 3.089; H 0.636 2.090 4.595; H -0.759 0.172 3.791; H 0.968 -0.243 3.745"}}, {"species": "Hf(NMe2)2(OEt)⁺", "spin": "singlet", "spins_relaxed": ["singlet", "triplet"], "starts_relaxed": {"by the learned potential": 68, "by DFT": 6}, "in_ωB97X-D3(BJ)": {"parts": [{"part": "Hf", "count": 1, "Hirshfeld_charge_e": 1.02}, {"part": "NMe2", "count": 1, "distances_Å": {"Hf–N": 1.989}, "Hirshfeld_charge_e": 0.01}, {"part": "NMe2", "count": 1, "distances_Å": {"Hf–N": 1.969}, "Hirshfeld_charge_e": 0.05}, {"part": "OEt", "count": 1, "distances_Å": {"Hf–O": 1.881}, "Hirshfeld_charge_e": -0.08}], "angles_degrees": {"N–Hf–N": [112], "N–Hf–O": [110, 113]}, "zero_point_energy_eV": 6.421, "atoms_Å": "Hf 0.000 0.000 0.000; C -0.811 1.840 -2.490; N -0.216 1.582 -1.186; C 0.181 2.812 -0.493; H -1.129 0.902 -2.966; H -0.090 2.342 -3.158; H -1.698 2.490 -2.393; H -0.680 3.483 -0.332; H 0.609 2.587 0.504; H 0.951 3.358 -1.063; C -1.936 -2.522 -0.171; N -0.955 -1.579 -0.688; C -0.599 -1.780 -2.092; H -2.143 -2.306 0.886; H -2.881 -2.452 -0.735; H -1.563 -3.558 -0.250; H 0.174 -1.045 -2.410; H -1.462 -1.642 -2.764; H -0.173 -2.783 -2.259; C -2.276 1.762 2.613; C -1.031 0.963 2.950; O -0.501 0.337 1.781; H -2.049 2.563 1.892; H -3.055 1.111 2.186; H -2.682 2.228 3.524; H -1.250 0.169 3.681; H -0.244 1.608 3.375"}}, {"species": "Hf(NMe2)2(OEt)⁻", "spin": "singlet", "spins_relaxed": ["singlet", "triplet"], "starts_relaxed": {"by the learned potential": 68, "by DFT": 6}, "in_ωB97X-D3(BJ)": {"parts": [{"part": "Hf", "count": 1, "Hirshfeld_charge_e": 0.17}, {"part": "NMe2", "count": 1, "distances_Å": {"Hf–N": 2.088}, "Hirshfeld_charge_e": -0.42}, {"part": "NMe2", "count": 1, "distances_Å": {"Hf–N": 2.077}, "Hirshfeld_charge_e": -0.36}, {"part": "OEt", "count": 1, "distances_Å": {"Hf–O": 1.958}, "Hirshfeld_charge_e": -0.39}], "angles_degrees": {"N–Hf–N": [107], "N–Hf–O": [113, 138]}, "zero_point_energy_eV": 6.286, "atoms_Å": "Hf 0.000 0.000 0.000; C -1.899 1.977 -1.182; N -1.811 0.568 -0.872; C -2.977 -0.159 -1.289; H -2.049 2.169 -2.267; H -2.737 2.475 -0.642; H -0.963 2.495 -0.900; H -2.872 -1.227 -1.037; H -3.153 -0.084 -2.388; H -3.904 0.206 -0.791; C 1.682 1.407 2.182; N 0.391 1.335 1.543; C -0.568 2.230 2.137; H 2.131 2.423 2.117; H 1.633 1.142 3.262; H 2.389 0.710 1.700; H -0.276 3.299 2.027; H -0.697 2.045 3.227; H -1.559 2.102 1.670; C 2.807 -2.939 1.129; C 1.846 -2.767 -0.047; O 1.211 -1.539 -0.008; H 2.258 -2.861 2.082; H 3.311 -3.922 1.090; H 3.575 -2.149 1.113; H 1.100 -3.589 -0.029; H 2.410 -2.873 -0.997"}}], "notes_on_the_results": {"doubts": ["OEt keeps 1 imaginary mode, of up to 64i cm⁻¹, which pushing the atoms that way didn't remove."]}, "run_times": ["ωB97X-D3(BJ) relaxations of a neutral species, with its vibrations, and its single points in four functionals and with spin–orbit coupling, and its ions at that structure, its Hartree–Fock orbitals and its dipole in small fields, in PySCF (27 atoms): 2,962 s on 16 vCPUs (Intel Xeon).", "search over the ions' shapes, conformers and spins, with the learned potential OrbMol-v2, 5 runs (8 to 27 atoms): 68 to 382 s each on 4 vCPUs (AMD EPYC, Intel Xeon).", "ωB97X-D3(BJ) relaxations of a cation, with its vibrations, and its single points in four functionals and with spin–orbit coupling, in PySCF (27 atoms): 1,437 s on 16 vCPUs (AMD EPYC).", "ωB97X-D3(BJ) relaxations of an anion, with its vibrations, and its single points in four functionals and with spin–orbit coupling, in PySCF (27 atoms): 4,882 s on 16 vCPUs (AMD EPYC).", "search over shapes, conformers and spins, with the learned potential OrbMol-v2 (18 atoms): 72 s on 4 vCPUs (AMD EPYC).", "ωB97X-D3(BJ) relaxations of a neutral species, with its vibrations, and its single points in four functionals and with spin–orbit coupling, and its ions at that structure, its Hartree–Fock orbitals and its dipole in small fields, in PySCF, 2 runs (18 to 19 atoms): 1,070 to 1,558 s each on 8 vCPUs (AMD EPYC, Intel Xeon).", "ωB97X-D3(BJ) relaxations of a cation, with its vibrations, and its single points in four functionals and with spin–orbit coupling, in PySCF, 2 runs (18 to 19 atoms): 1,244 to 1,799 s each on 8 vCPUs (AMD EPYC).", "ωB97X-D3(BJ) relaxations of an anion, with its vibrations, and its single points in four functionals and with spin–orbit coupling, in PySCF, 2 runs (18 to 19 atoms): 2,037 to 2,357 s each on 8 vCPUs (AMD EPYC).", "ωB97X-D3(BJ) relaxations of a neutral species, with its vibrations, and its single points in four functionals and with spin–orbit coupling, and its ions at that structure, its Hartree–Fock orbitals and its dipole in small fields, in PySCF, 2 runs (8 to 9 atoms): 333 to 363 s each on 4 vCPUs (AMD EPYC).", "ωB97X-D3(BJ) relaxations of a cation, with its vibrations, and its single points in four functionals and with spin–orbit coupling, in PySCF, 2 runs (8 to 9 atoms): 185 to 271 s each on 4 vCPUs (AMD EPYC, Intel Xeon).", "ωB97X-D3(BJ) relaxations of an anion, with its vibrations, and its single points in four functionals and with spin–orbit coupling, in PySCF, 2 runs (8 to 9 atoms): 236 to 289 s each on 4 vCPUs (AMD EPYC)."]}